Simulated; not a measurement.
{"formula": "La5Zn", "space_group": "P4/mmm", "property": "plasma frequency and Fermi velocity", "method": {"name": "r²SCAN", "program": "The DFT code and BoltzTraP2 26.3.1", "known_error": "In our tests on 28 metals, its plasma frequencies missed the measured ones by 13% in the median and were mostly too high, most of all in the magnets Fe and FeSn, at 1.7 and 2.6 times the measured."}, "notes": ["BoltzTraP2 interpolated the bands from 637 irreducible k-points. The sums over the Fermi surface are at 300 K, without spin–orbit coupling. The plasma frequency is Drude's, unscreened. All electrons are taken to have one mean free path λ, which isn't calculated. Correlations that make electrons heavier are left out.", "These are the figures of the magnetic order that is given, and can change much with that order.", "The remaining notes are on the crystal's structure and ground state.", "r²SCAN can give a metal moments that are too large, or that the real one lacks, and can choose the wrong order."], "values": {"plasma_frequency_eV": 3.07, "rms_fermi_velocity_1e5_m_per_s": 3.4, "resistivity_times_mean_free_path_1e-16_ohm_m2": 18.9, "lowest_plasma_frequency_eV": 2.07, "highest_plasma_frequency_eV": 3.46, "resistivity_times_mean_free_path_along_best_axis_1e-16_ohm_m2": 15.3, "resistivity_times_mean_free_path_along_worst_axis_1e-16_ohm_m2": 36.1}, "structure": {"cell": {"a": 3.808, "c": 14.276}, "sites": [["La", "1a", 0, 0, 0], ["La", "2g", 0, 0, 0.3732], ["La", "2h", 0.5, 0.5, 0.1845], ["Zn", "1d", 0.5, 0.5, 0.5]], "relaxed_in": "r²SCAN", "starting_structure": "a calculated one from the Alexandria database"}, "ground_state": {"method": "r²SCAN", "program": "dft", "energy_above_hull_meV_per_atom": 0, "magnetic_order": "antiferromagnetic"}, "notes_on_the_results": {"notes": ["The plasma frequency is 3.46 eV in the ab plane and 2.07 along c, with a root mean square of 3.07. On their own k-mesh, these sums have 1.08 states per eV and atom at the Fermi level.", "The resistivity times λ is 15.3 × 10⁻¹⁶ Ω m² in the ab plane and 36.1 along c, with a harmonic mean of 18.9."]}, "run_times": {"this_property": ["r²SCAN single point with band energies, 7 runs (6 atoms, 486 k-points, spin-polarised): from 29 s (bands at 56 k-points) to 81 s (bands at 320 k-points) on 16 vCPUs (AMD EPYC), summing to 7.0 min.", "BoltzTraP2, band interpolation and Boltzmann transport, 4 runs (6 atoms, 12 bands): from 5 s (56 irreducible k-points) to 10 s (637 irreducible k-points) on 4 vCPUs (AMD EPYC), summing to 26 s.", "Together these used 1.9 vCPU-hours."]}}